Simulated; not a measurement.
{"material": "amorphous Si₄₅La₂₈Al₂₇ oxide", "family": "silicate glasses and oxynitrides", "design": {"base": "Si", "second": "La", "second_percent": 28, "third": "Al", "third_percent": 27, "fourth": null, "fourth_percent": 0, "nitrogen": 0}, "nominal_atomic_percent": {"Al": 9.91, "La": 10.28, "O": 63.3, "Si": 16.51}, "method": "One cell of this glass, which learned potentials quenched from the melt and DFT then relaxed. One cell's values scatter about the glass's. Springs kept the hot anions from pairing. So fast a quench leaves more disorder than a real glass has, and the composition may really crystallise or unmix. VASP then calculated the cells in r²SCAN+rVV10 at one k-point, without spin. A cell counts as relaxed if no force is over 0.15 eV/Å. A learned potential proposes how the ions follow a strain or a field, and directions in which it slides are pinned. That can leave one cell's modulus a fifth too high. The moduli are Voigt's averages, an upper bound. Neighbours are counted within 1.32 times the cation's usual distance to its three nearest anions, and their means are over the cations. The mean bond length averages each kind of bond's median. The formation energy is from the elements' crystals and molecules, whose runs had their own cutoff and k-meshes, with no correction. The electrons' responses are plain r²SCAN's. The spectrum is of independent electrons on a finer mesh, with the empty bands raised by HSE06's shift. Tauc's line is fitted where α is 30,000 to 200,000 per cm, and no gap is given where it ends well below the cells' lowest transitions. The index is at 633 nm, from ε∞ in a finite field, with that spectrum's dispersion.", "check_against_measurements": {"summary": "Against measurements on dense films and bulk glasses of oxides and oxynitrides, this method's mean error, and its root-mean-square error in a change, were: density 1% low and 5% (45 cases); Young's modulus 18% low and 21% (29 cases); index 1% high and 3% (34 cases); dielectric constant κ 3% low and 37% (76 cases); Tauc gap 13% low and 23% (31 cases, and 1 with no value). Over amorphous materials of all sorts, they were 1% high and 2% for 50 bond lengths, and 1% high and 13% for 53 coordination numbers. No formation energy or thermal conductivity was compared.", "properties": {"density": {"bar": "met", "least_change_taken_as_resolved": "12%"}, "Young's modulus": {"bar": "missed, with an error in a change of 21% (23% among films), against a bar of 11% and 64% for predicting no change", "least_change_taken_as_resolved": "26%"}, "refractive index": {"bar": "missed, with an error in a change of 4.1% among films, against a bar of 3.5% and 19% for predicting no change", "least_change_taken_as_resolved": "7%"}, "dielectric constant κ": {"bar": "missed, with an error in a change of 37% (45% among films), against a bar of 15% and 90% for predicting no change", "least_change_taken_as_resolved": "45%"}, "Tauc gap": {"bar": "missed, with an error in a change of 23%, against a bar of 9% and 39% for predicting no change", "least_change_taken_as_resolved": "26%"}, "mean bond length": {"bar": "missed, with an error in a change of 2.7% among films, against a bar of 2% and 22% for predicting no change", "least_change_taken_as_resolved": "4%"}, "mean coordination number": {"bar": "missed, with an error in a change of 13% (15% among films), against a bar of 10% and 69% for predicting no change", "least_change_taken_as_resolved": "17%"}}}, "atoms_in_the_cell": {"Al": 10, "La": 10, "O": 62, "Si": 16}, "density_g_per_cm3": 3.841, "youngs_modulus_gpa": 83.1, "mean_coordination": 4.944, "mean_bond_length_angstrom": 2.035, "formation_energy_ev_per_atom": -3.305, "bulk_modulus_gpa": 74.136, "shear_modulus_gpa": 31.641, "failures": [], "structure_from_the_learned_potential": {"cubic_cell_side_angstrom": 11.067, "positions_angstrom": {"Al": [[8.381, 9.689, 9.133], [6.626, 5.974, 10.614], [8.769, 8.056, 3.67], [1.14, 3.229, 6.286], [3.564, 5.011, 4.969], [8.165, 4.92, 2.793], [7.867, 1.653, 5.582], [11.039, 0.079, 2.034], [6.698, 0.798, 1.407], [7.49, 7.459, 6.416]], "La": [[1.637, 2.702, 10.034], [4.659, 4.32, 8.035], [3.442, 8.466, 6.062], [5.037, 0.452, 9.267], [5.736, 7.313, 3.131], [2.283, 1.81, 3.579], [0.427, 5.845, 2.544], [0.229, 8.904, 10.274], [3.797, 7.535, 10.954], [10.705, 10.936, 6.684]], "O": [[9.499, 3.848, 3.108], [7.913, 8.782, 2.281], [2.947, 4.281, 3.45], [7.519, 3.328, 5.61], [4.642, 3.797, 1.513], [2.478, 9.573, 10.95], [0.669, 6.171, 7.337], [5.055, 4.306, 5.652], [8.886, 2.666, 9.11], [7.264, 4.239, 1.449], [3.197, 0.049, 1.968], [10.893, 1.716, 2.614], [6.324, 1.345, 2.996], [10.086, 6.981, 9.101], [4.045, 8.576, 1.991], [8.295, 0.165, 1.226], [10.288, 9.683, 1.428], [3.929, 6.692, 4.599], [6.23, 2.028, 0.261], [0.329, 3.208, 4.703], [9.353, 1.488, 4.663], [6.565, 0.525, 5.453], [5.831, 6.782, 0.86], [3.301, 2.182, 8.208], [2.484, 4.284, 6.148], [5.072, 9.136, 9.294], [7.555, 0.189, 9.254], [9.31, 7.322, 6.552], [1.009, 7.748, 3.481], [2.769, 5.857, 1.341], [4.165, 1.384, 4.548], [6.834, 5.211, 3.918], [10.789, 6.605, 0.475], [5.069, 10.177, 3.686], [9.982, 9.128, 4.351], [6.955, 5.762, 6.562], [7.399, 7.951, 4.744], [1.806, 7.373, 9.434], [9.151, 6.433, 2.984], [0.166, 3.078, 7.792], [5.635, 8.057, 6.815], [0.95, 0.489, 0.596], [10.542, 4.468, 9.933], [0.923, 10.524, 3.395], [8.611, 1.144, 7.111], [2.448, 4.797, 9.088], [6.34, 2.229, 8.256], [3.594, 10.784, 7.274], [8.332, 5.838, 10.596], [3.252, 1.089, 10.648], [3.32, 6.594, 7.457], [5.812, 4.402, 10.333], [1.262, 0.473, 8.399], [5.552, 10.553, 1.016], [8.584, 9.037, 10.734], [7.52, 8.462, 8.198], [10.006, 9.882, 8.543], [1.717, 1.501, 6.121], [5.778, 6.664, 9.173], [9.413, 4.934, 7.624], [2.039, 3.315, 1.28], [1.186, 9.339, 5.676]], "Si": [[6.023, 3.576, 0.668], [7.811, 1.609, 8.455], [2.489, 11.06, 0.465], [8.657, 9.664, 1.162], [9.952, 3.744, 8.554], [6.652, 4.651, 5.439], [3.165, 4.371, 1.807], [5.912, 8.105, 8.412], [0.533, 9.121, 4.183], [9.885, 5.956, 10.389], [2.011, 6.197, 8.329], [5.551, 0.65, 4.23], [10.127, 6.414, 7.547], [2.537, 0.912, 7.461], [4.492, 10.094, 2.144], [10.171, 2.564, 3.789]]}}, "structure_relaxed_by_dft": {"cubic_cell_side_angstrom": 11.025, "positions_angstrom": {"Al": [[8.344, 9.642, 9.085], [6.602, 5.935, 10.571], [8.737, 8.037, 3.675], [1.133, 3.212, 6.273], [3.536, 4.999, 4.948], [8.138, 4.914, 2.777], [7.828, 1.63, 5.554], [10.975, 0.078, 2.014], [6.704, 0.782, 1.423], [7.451, 7.421, 6.388]], "La": [[1.611, 2.708, 9.994], [4.658, 4.297, 7.989], [3.428, 8.46, 6.031], [5.01, 0.442, 9.26], [5.705, 7.293, 3.102], [2.268, 1.809, 3.57], [0.437, 5.842, 2.554], [0.254, 8.925, 10.191], [3.777, 7.501, 10.887], [10.653, 10.945, 6.642]], "O": [[9.447, 3.833, 3.107], [7.884, 8.742, 2.276], [2.904, 4.285, 3.434], [7.481, 3.3, 5.555], [4.635, 3.76, 1.544], [2.514, 9.569, 10.869], [0.664, 6.12, 7.29], [5.024, 4.281, 5.608], [8.84, 2.663, 9.118], [7.248, 4.231, 1.433], [3.181, 0.057, 1.966], [10.848, 1.716, 2.59], [6.336, 1.32, 3.02], [10.048, 6.975, 9.046], [3.998, 8.537, 1.978], [8.31, 0.162, 1.241], [10.277, 9.603, 1.419], [3.924, 6.671, 4.572], [6.225, 2.0, 0.273], [0.319, 3.182, 4.696], [9.312, 1.452, 4.637], [6.541, 0.475, 5.467], [5.807, 6.753, 0.851], [3.292, 2.175, 8.181], [2.47, 4.27, 6.13], [5.074, 9.102, 9.271], [7.517, 0.181, 9.216], [9.275, 7.278, 6.48], [1.042, 7.731, 3.512], [2.774, 5.829, 1.302], [4.152, 1.386, 4.549], [6.802, 5.207, 3.888], [10.762, 6.606, 0.474], [5.03, 10.123, 3.689], [9.943, 9.123, 4.335], [6.918, 5.723, 6.545], [7.357, 7.938, 4.726], [1.785, 7.351, 9.383], [9.126, 6.418, 2.992], [0.144, 3.046, 7.761], [5.614, 8.025, 6.787], [0.926, 0.478, 0.569], [10.512, 4.469, 9.89], [0.924, 10.503, 3.378], [8.575, 1.175, 7.093], [2.44, 4.778, 9.059], [6.299, 2.24, 8.24], [3.597, 10.729, 7.252], [8.304, 5.82, 10.54], [3.252, 1.135, 10.633], [3.317, 6.576, 7.427], [5.769, 4.371, 10.299], [1.27, 0.452, 8.391], [5.549, 10.505, 1.031], [8.549, 9.0, 10.683], [7.502, 8.397, 8.163], [9.958, 9.853, 8.48], [1.715, 1.486, 6.107], [5.742, 6.617, 9.137], [9.353, 4.91, 7.589], [2.03, 3.287, 1.266], [1.182, 9.338, 5.676]], "Si": [[6.004, 3.548, 0.673], [7.77, 1.615, 8.441], [2.478, 0.02, 0.459], [8.645, 9.606, 1.156], [9.898, 3.73, 8.527], [6.618, 4.627, 5.4], [3.152, 4.346, 1.794], [5.89, 8.056, 8.38], [0.538, 9.108, 4.179], [9.859, 5.961, 10.344], [2.003, 6.169, 8.285], [5.528, 0.631, 4.241], [10.082, 6.386, 7.499], [2.536, 0.897, 7.444], [4.463, 10.048, 2.14], [10.125, 2.548, 3.774]]}}, "run_times": ["melt and quench on the learned potential PET-MAD-S 1.6 (with VASP's single points, to correct its pressure), 6 runs (98 to 101 atoms): 6,202 to 7,200 s each on 4 vCPUs (AMD EPYC).", "r²SCAN+rVV10 relaxation in VASP, 6 runs (98 to 101 atoms): 525 to 1,552 s each on 16 vCPUs (AMD EPYC, Intel Xeon).", "r²SCAN response to a field in VASP, 4 runs (98 to 101 atoms): 1,624 to 2,816 s each on 16 vCPUs (AMD EPYC).", "r²SCAN+rVV10 force constants in VASP, 4 runs (98 to 101 atoms): 657 to 1,171 s each on 16 vCPUs (AMD EPYC, Intel Xeon).", "r²SCAN+rVV10 elastic constants in VASP, 6 runs (98 to 101 atoms): 1,009 to 3,169 s each on 16 vCPUs (AMD EPYC).", "HSE06 levels in VASP, 4 runs (98 to 101 atoms): 233 to 330 s each on 16 vCPUs (AMD EPYC).", "r²SCAN optical spectrum in VASP, 4 runs (98 to 101 atoms): 584 to 1,912 s each on 16 vCPUs (AMD EPYC)."]}